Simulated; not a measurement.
{"formula": "Cs2FeTe2", "space_group": "Ibam", "property": "effective masses", "method": {"name": "r²SCAN+rVV10 without spin–orbit coupling or phonons, as the bare bands' conductivity masses, averaged over each edge's carriers at 300 K", "program": "The DFT code and BoltzTraP2 26.3.1"}, "notes": ["A carrier's mass is the harmonic mean over directions.", "The distance to the next band is the least at one k-point, among the states within 0.1 eV of the edge.", "The moments are held in their order, which a real crystal may have lost at 300 K. Another order, even of nearly the same energy, can halve or double a heavy mass.", "Values are capped at 50 mₑ. A heavier mass is only rough, and the interpolation's noise can make it far too light.", "The remaining notes are on the crystal's structure and ground state.", "r²SCAN's large moments can open a gap in a chalcogenide or pnictide of Fe, Co or Ni that is really a metal, as FeSe is, though a real gap may also be over twice as wide.", "r²SCAN+rVV10 can choose the wrong magnetic order, or give one to a crystal that really has none.", "r²SCAN puts the magnetic metals Cr, Fe and Co too low in energy beside many of their compounds, so this crystal's energy above the hull may be too high."], "caution": "Some of these results are doubtful; see the notes after them.", "values": {"electron_mass_mₑ": 11, "electron_masses_by_direction_mₑ": {"along c": 3.6, "along a": "over 50", "along b": "over 50"}, "electron_density_of_states_mass_mₑ": 9.0, "effective_density_of_conduction_states_at_300_K_per_cm3": 6.8e+20, "distance_to_the_next_conduction_band_of_its_spin_eV": 0.0, "hole_mass_mₑ": 30, "hole_masses_by_direction_mₑ": {"along a": 19, "along c": 21, "along b": "over 50"}, "hole_density_of_states_mass_mₑ": 10, "effective_density_of_valence_states_at_300_K_per_cm3": 8.3e+20, "distance_to_the_next_valence_band_of_its_spin_eV": 0.0}, "structure": {"cell": {"a": 7.88, "b": 15.179, "c": 6.908}, "sites": [["Cs", "8j", 0.1684, 0.3537, 0], ["Fe", "4a", 0, 0, 0.25], ["Te", "8j", 0.1777, 0.0977, 0]], "relaxed_in": "r²SCAN+rVV10", "starting_structure": "a calculated one from the Open Quantum Materials Database"}, "ground_state": {"method": "r²SCAN+rVV10", "program": "dft", "energy_above_hull_meV_per_atom": 40, "magnetic_order": "antiferromagnetic", "kind_of_order_is_decided_in_this_method": false}, "notes_on_the_results": {"notes": ["Electrons: 3.64 mₑ along c, 160 along a and over 7800 along b, with a harmonic mean of 10.7. Their density-of-states mass, with all bands and valleys, is 9.02 mₑ. At the edge's own wavevector, the next band of its spin lies 0.33 eV higher. Among the states within 0.1 eV of the edge, that vertical distance falls to zero.", "Holes: 19.2 mₑ along a, 21.2 along c and 4100 along b, with a harmonic mean of 30.1. Their density-of-states mass, with all bands and valleys, is 10.3 mₑ. At the edge's own wavevector, the next band of its spin lies 0.11 eV lower. Among the states within 0.1 eV of the edge, that vertical distance falls to zero.", "HSE06 puts a band edge in another valley, so the masses may differ from these.", "The gap of these bands, 0.99 eV, is well under HSE06's, 2.29, but HSE06 can overstate the gaps of such compounds, so either may be the nearer.", "The magnetic cell is twice as large as the crystal's primitive cell. That folds the bands, so the next band can be the same one, brought from another wavevector.", "The remaining notes are on the crystal's structure and ground state.", "The magnetic order is undecided, since the lowest states are too close to rank with confidence."], "on_the_method": {"known_error": "We have no test on magnets or on bands as narrow as its electrons' and holes', whose masses depend strongly on the functional, and whose real carriers often hop as small polarons."}}, "run_times": {"this_property": ["r²SCAN+rVV10 single point with band energies, 6 runs (20 atoms, 48 k-points, spin-polarised): from 41 s (bands at 2 k-points) to 6.4 min (bands at 320 k-points) on 16 vCPUs (Intel Xeon), summing to 17 min.", "BoltzTraP2, band interpolation and Boltzmann transport (20 atoms, 18 bands, 239 irreducible k-points): 4 s on 4 vCPUs (Intel Xeon).", "Together these used 4.5 vCPU-hours."]}}